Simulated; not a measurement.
{"material": "amorphous SiO₂/largely crystalline HfO₂ with an oxide layer of 75% Ti and 25% Tc", "family": "dipole layers between amorphous silica and largely crystalline hafnia", "design": {"dopant": "Tc", "codopant": "Ti", "share": 75}, "added_cations_1e14_per_cm2": {"Tc": 1.81, "Ti": 5.44}, "method": "Learned potentials made this structure. NEP89 quenched the two films, and PET-MAD relaxed them, and then, with every mass set to 25 u, melted the middle of the stack at 5000 K, held it at 3200 K for 4.5 ps, cooled it to 1400 K in 9 ps and then to 100 K, and relaxed it. r²SCAN at 500 eV (PAW, Γ point, dipole correction) then relaxed it for up to 12 steps, towards 0.12 eV/Å. Atoms tagged 0 stayed where the potentials put them, and those tagged 2 moved as one body. The undoped stacks' and crystalline oxides' values were calculated beforehand in the DFT code, with the same PAW files. A threshold shift is the vacuum step of a blank, which is the same stack with a layer of HfO₂, less this stack's. In trials with Tc alone, no chain of bonds joined the silica to the hafnia in 8 of 11 cells. The shift of such a cell is that of two separate faces with the oxide between them, and not of a bonded gate stack.", "check_against_measurements": "This method missed its check: for six elements, differences between mean shifts were 0.32 V off, where 0.25 was allowed and predicting no change gives 0.44. That supports a large change's direction, and not its size. The other quantities are unchecked. No measured shift was compared for Tc. Measured with Ti alone, in other stacks: about +0.25 V for 1 nm of its oxide (Maeng et al., Applied Physics Letters 96, 082905, 2010).", "limits": "There is no silicon channel, gate metal or fixed charge, and the layer was put at the interface by hand. The potentials have no explicit long-range electrostatics. PET-MAD's energies favour large dipoles more than r²SCAN's do, so it probably exaggerates differences between layers. The slab's free faces can set its gap. The melt's height is fixed by an assumed volume for each oxide, which the added thickness mostly repeats.", "note": "This is one small glass. Its step scatters from glass to glass by 0.6 to 1.2 V, depending on the layer, so only the mean of many is a prediction. A state's shares are as the DFT code divides it among the atoms, and another division would give other shares.", "zero_of_the_shifts": "The blank only adds HfO₂ to HfO₂, which should shift nothing, yet its vacuum step lies 0.26 ± 0.05 V from that of the stack with no layer, for an unknown cause. So the zero of these shifts is unsure by about that much, and those from the blank were mostly more negative than the measured ones.", "threshold_shift_of_all_cells_V": {"mean": -0.349, "standard_error": 0.079, "cells": 114, "mean_from_the_stack_with_no_layer": -0.101}, "r2SCAN": {"vacuum_step_hafnia_less_silica_eV": -1.882, "slab_gap_eV": 2.075, "highest_filled_state_shares": {"Si": 0.0, "O": 0.95, "Hf": 0.05, "Ti": 0.0, "Tc": 0.0}, "lowest_empty_state_shares": {"Si": 0.0, "O": 0.48, "Hf": 0.02, "Ti": 0.03, "Tc": 0.48}, "threshold_shift_V": 0.49, "largest_force_left_eV_per_angstrom": 0.233, "dopants": {"Tc": {"effective_coordination_number": 3.92, "oxygen_bond_angstrom": 1.723, "share_of_its_oxygens_on_Si": 0.0, "share_of_its_oxygens_on_Hf": 0.38}, "Ti": {"effective_coordination_number": 4.33, "oxygen_bond_angstrom": 1.864, "share_of_its_oxygens_on_Si": 0.24, "share_of_its_oxygens_on_Hf": 0.6}}, "Si_O_Si_bridges": 45, "oxygens_on_one_Si": 6, "O_O_bonds": 0}, "structure_from_the_learned_potentials": {"cell_angstrom": [10.5, 10.5, 30.0], "elements": "Si O O O O O O O O O Si Si O Si O O O O O Si O O Si Si Si O O Si O O O O O Si Si Si Si O O O Si O Si O O Si O Si O O O O O O O Si Si O O Si O Si Si O O Si O O O O O Si Hf Hf O Hf Hf O O O Hf O Hf O O O O O O O O O O O Hf Hf O O O O O O O O O O O Hf O O O Hf O Hf Hf O Hf O O Hf O Hf Hf O O Hf O O Hf O O Hf Hf O Hf O O O Hf O Hf O O Hf O O O O Ti O Ti O Tc O Ti O O O O O Ti O Tc O Ti O O Ti O O O", "tags": "010010000000111110100001100110100011110101010110101010110010011000011110111212122212222222211122112221121221121212111212122211122111212111121221111111111111111111111111111", "positions_angstrom": [[1.001, 0.464, 6.372], [5.344, 8.31, 12.121], [0.733, 9.462, 5.745], [10.414, 1.648, 6.03], [4.223, 0.07, 12.83], [9.079, 9.995, 8.709], [3.467, 5.588, 7.584], [7.79, 6.24, 5.384], [2.524, 7.428, 5.759], [0.857, 7.606, 7.697], [3.625, 1.691, 6.836], [9.263, 5.832, 5.966], [6.346, 1.532, 12.488], [4.183, 9.379, 11.746], [4.871, 2.09, 10.047], [7.323, 3.985, 12.253], [7.272, 6.58, 11.755], [1.061, 4.887, 7.933], [0.761, 9.242, 10.054], [0.24, 6.236, 8.326], [2.949, 3.075, 7.322], [9.174, 3.035, 8.063], [0.988, 7.881, 6.094], [8.004, 5.188, 11.427], [3.501, 2.733, 10.606], [4.939, 6.402, 5.436], [7.831, 2.153, 6.006], [1.018, 1.348, 11.46], [0.302, 6.334, 9.931], [4.55, 7.909, 7.516], [2.448, 1.494, 10.676], [6.599, 3.22, 8.063], [0.977, 0.293, 7.978], [2.572, 4.368, 8.196], [7.629, 2.398, 11.996], [0.044, 10.437, 9.235], [0.317, 6.237, 11.555], [7.428, 8.967, 10.551], [10.41, 6.859, 5.374], [4.944, 6.982, 18.644], [3.802, 6.824, 6.551], [7.853, 2.338, 10.351], [9.294, 2.764, 6.44], [7.992, 4.823, 9.819], [5.089, 1.95, 6.168], [6.444, 7.768, 11.082], [2.924, 3.979, 9.717], [7.906, 3.385, 9.041], [0.944, 2.672, 12.379], [3.947, 0.714, 8.069], [2.751, 8.646, 11.741], [9.305, 6.053, 7.591], [10.429, 1.197, 10.264], [6.349, 5.993, 7.546], [1.571, 5.444, 12.228], [5.487, 0.729, 13.614], [7.565, 9.588, 9.04], [6.233, 4.165, 5.609], [0.337, 7.756, 12.145], [6.339, 5.727, 5.939], [6.504, 0.295, 8.814], [4.985, 0.634, 9.3], [1.188, 9.021, 11.601], [2.498, 0.951, 5.924], [7.126, 8.416, 8.021], [6.422, 2.822, 6.476], [9.533, 4.225, 5.714], [9.517, 5.386, 11.96], [5.646, 7.144, 9.814], [3.61, 3.378, 12.095], [4.521, 9.935, 10.265], [5.906, 7.376, 8.251], [1.776, 2.797, 20.489], [8.594, 3.06, 20.437], [8.526, 3.012, 15.664], [8.74, 7.036, 24.197], [5.248, 2.91, 20.477], [1.736, 8.291, 22.613], [3.502, 9.384, 20.918], [1.74, 0.316, 22.808], [3.489, 9.703, 23.097], [5.239, 8.291, 22.615], [7.672, 3.633, 17.276], [10.492, 5.887, 24.621], [3.489, 3.08, 24.568], [8.739, 5.564, 22.811], [10.489, 8.326, 24.57], [5.237, 3.04, 22.612], [6.985, 3.079, 24.567], [6.988, 8.329, 24.572], [3.49, 0.64, 24.621], [1.285, 7.227, 15.728], [8.755, 9.881, 19.054], [7.162, 8.329, 16.741], [3.489, 4.452, 23.096], [10.489, 9.701, 23.099], [0.553, 4.6, 16.494], [3.363, 4.218, 20.94], [10.49, 3.078, 24.566], [6.988, 0.639, 24.626], [1.74, 3.041, 22.612], [0.041, 9.449, 20.954], [0.029, 4.29, 20.934], [3.49, 5.889, 24.624], [5.308, 9.573, 19.112], [8.738, 8.291, 22.615], [5.241, 0.315, 22.807], [0.14, 0.302, 19.074], [2.861, 4.139, 14.68], [5.238, 5.566, 22.808], [3.498, 1.665, 20.746], [6.989, 9.702, 23.101], [3.307, 2.704, 16.685], [1.741, 7.036, 24.195], [6.9, 0.399, 19.197], [7.289, 7.274, 19.641], [5.239, 8.114, 20.454], [8.738, 0.315, 22.812], [1.733, 9.458, 19.023], [5.24, 1.787, 24.195], [6.993, 9.407, 21.002], [8.739, 1.787, 24.196], [5.238, 7.037, 24.197], [6.987, 5.89, 24.621], [10.343, 1.386, 17.462], [3.511, 0.195, 19.255], [9.131, 4.37, 18.785], [10.49, 0.639, 24.622], [1.74, 1.788, 24.195], [9.851, 6.791, 17.755], [1.712, 6.517, 19.04], [1.72, 8.024, 20.461], [6.988, 4.452, 23.096], [6.598, 0.55, 16.977], [10.49, 4.452, 23.096], [7.89, 2.204, 18.655], [6.93, 1.623, 20.782], [10.376, 1.766, 20.424], [8.771, 8.392, 20.516], [1.742, 5.566, 22.805], [1.278, 2.676, 17.018], [3.485, 8.33, 24.567], [8.738, 3.041, 22.613], [3.544, 5.483, 19.26], [1.626, 4.061, 18.858], [10.254, 6.932, 20.456], [8.867, 1.938, 12.957], [3.751, 5.436, 16.938], [0.118, 5.408, 19.382], [4.933, 1.612, 14.84], [4.77, 1.381, 16.726], [5.099, 4.258, 19.067], [4.304, 4.289, 15.806], [6.376, 10.038, 14.294], [2.135, 3.906, 12.978], [7.012, 4.182, 20.996], [0.693, 2.238, 15.114], [5.288, 5.047, 14.686], [9.312, 6.298, 15.051], [8.96, 0.109, 15.302], [6.663, 7.033, 17.906], [0.946, 10.464, 12.337], [0.007, 6.262, 16.226], [3.557, 6.906, 20.729], [7.368, 9.894, 15.79], [1.933, 1.526, 18.805], [7.168, 5.54, 17.149], [9.487, 1.778, 14.724], [5.119, 1.577, 18.794], [3.693, 0.106, 17.167], [5.677, 3.353, 16.622]]}, "structure_after_r2SCAN": {"cell_angstrom": [10.5, 10.5, 30.0], "elements": "Si O O O O O O O O O Si Si O Si O O O O O Si O O Si Si Si O O Si O O O O O Si Si Si Si O O O Si O Si O O Si O Si O O O O O O O Si Si O O Si O Si Si O O Si O O O O O Si Hf Hf O Hf Hf O O O Hf O Hf O O O O O O O O O O O Hf Hf O O O O O O O O O O O Hf O O O Hf O Hf Hf O Hf O O Hf O Hf Hf O O Hf O O Hf O O Hf Hf O Hf O O O Hf O Hf O O Hf O O O O Ti O Ti O Tc O Ti O O O O O Ti O Tc O Ti O O Ti O O O", "tags": "010010000000111110100001100110100011110101010110101010110010011000011110111212122212222222211122112221121221121212111212122211122111212111121221111111111111111111111111111", "positions_angstrom": [[1.001, 0.464, 6.372], [5.343, 8.388, 12.147], [0.733, 9.462, 5.745], [10.414, 1.648, 6.03], [4.226, 0.17, 12.823], [9.079, 9.995, 8.709], [3.467, 5.588, 7.584], [7.79, 6.24, 5.384], [2.524, 7.428, 5.759], [0.857, 7.606, 7.697], [3.625, 1.691, 6.836], [9.263, 5.832, 5.966], [6.404, 1.56, 12.333], [4.18, 9.449, 11.765], [4.843, 2.11, 10.058], [7.194, 4.081, 12.187], [7.241, 6.642, 11.748], [1.061, 4.887, 7.933], [0.778, 9.243, 10.055], [0.24, 6.236, 8.326], [2.949, 3.075, 7.322], [9.174, 3.035, 8.063], [0.988, 7.881, 6.094], [7.948, 5.256, 11.382], [3.451, 2.728, 10.62], [4.939, 6.402, 5.436], [7.831, 2.153, 6.006], [0.99, 1.356, 11.38], [0.264, 6.36, 9.928], [4.55, 7.909, 7.516], [2.418, 1.466, 10.603], [6.599, 3.22, 8.063], [0.977, 0.293, 7.978], [2.572, 4.368, 8.196], [7.629, 2.528, 11.957], [0.043, 10.416, 9.218], [0.265, 6.261, 11.542], [7.422, 8.999, 10.556], [10.41, 6.859, 5.374], [4.911, 8.068, 18.243], [3.802, 6.824, 6.551], [7.906, 2.376, 10.346], [9.294, 2.764, 6.44], [7.972, 4.85, 9.79], [5.089, 1.95, 6.168], [6.413, 7.828, 11.083], [2.914, 3.988, 9.726], [7.906, 3.385, 9.041], [0.847, 2.726, 12.196], [3.947, 0.714, 8.069], [2.753, 8.709, 11.789], [9.305, 6.053, 7.591], [10.381, 1.18, 10.222], [6.349, 5.993, 7.546], [1.496, 5.426, 12.194], [5.467, 0.96, 13.503], [7.565, 9.588, 9.04], [6.233, 4.165, 5.609], [0.342, 7.775, 12.147], [6.339, 5.727, 5.939], [6.504, 0.295, 8.814], [4.985, 0.658, 9.302], [1.186, 9.053, 11.612], [2.498, 0.951, 5.924], [7.126, 8.416, 8.021], [6.422, 2.822, 6.476], [9.533, 4.225, 5.714], [9.451, 5.435, 11.958], [5.625, 7.187, 9.819], [3.478, 3.275, 12.15], [4.52, 9.962, 10.274], [5.906, 7.376, 8.251], [1.714, 3.945, 20.106], [8.54, 4.19, 20.038], [8.725, 3.889, 15.26], [8.672, 8.195, 23.792], [5.195, 4.05, 20.072], [1.668, 9.449, 22.208], [3.383, 10.519, 20.54], [1.671, 1.475, 22.402], [3.42, 10.861, 22.692], [5.17, 9.449, 22.21], [7.764, 4.58, 16.805], [10.424, 7.045, 24.216], [3.42, 4.238, 24.163], [8.671, 6.723, 22.406], [10.421, 9.485, 24.164], [5.169, 4.199, 22.206], [6.917, 4.237, 24.162], [6.92, 9.488, 24.167], [3.422, 1.798, 24.216], [1.211, 8.413, 15.221], [8.712, 10.998, 18.634], [7.344, 9.23, 16.816], [3.421, 5.61, 22.691], [10.421, 10.86, 22.694], [0.72, 5.685, 15.912], [3.289, 5.372, 20.522], [10.421, 4.237, 24.161], [6.92, 1.798, 24.221], [1.671, 4.2, 22.206], [-0.032, 10.589, 20.551], [-0.011, 5.44, 20.532], [3.421, 7.048, 24.219], [5.219, 10.676, 18.782], [8.67, 9.45, 22.21], [5.173, 1.474, 22.402], [0.07, 1.444, 18.609], [3.378, 5.001, 14.157], [5.17, 6.724, 22.403], [3.433, 2.818, 20.374], [6.92, 10.86, 22.696], [3.387, 3.738, 16.348], [1.672, 8.195, 23.79], [6.829, 1.49, 18.868], [7.164, 8.278, 19.509], [5.182, 9.203, 20.078], [8.67, 1.473, 22.407], [1.639, 10.6, 18.626], [5.171, 2.945, 23.79], [6.95, 10.581, 20.588], [8.67, 2.946, 23.791], [5.17, 8.195, 23.792], [6.919, 7.048, 24.216], [10.441, 2.48, 16.877], [3.453, 1.324, 18.903], [9.156, 5.405, 18.346], [10.421, 1.798, 24.217], [1.672, 2.947, 23.79], [9.908, 7.743, 17.286], [1.651, 7.646, 18.681], [1.657, 9.18, 20.068], [6.919, 5.611, 22.691], [6.596, 1.508, 16.693], [10.422, 5.611, 22.691], [7.896, 3.253, 18.259], [6.894, 2.79, 20.406], [10.308, 2.9, 19.974], [8.705, 9.531, 20.127], [1.673, 6.725, 22.4], [1.435, 3.831, 16.694], [3.417, 9.488, 24.162], [8.67, 4.199, 22.208], [3.481, 6.604, 18.824], [1.585, 5.184, 18.427], [10.144, 8.07, 20.002], [8.883, 2.278, 12.979], [3.57, 6.39, 16.567], [0.063, 6.548, 18.965], [4.91, 2.076, 14.522], [4.743, 2.354, 16.333], [5.042, 5.376, 18.644], [4.46, 5.438, 15.425], [6.404, 10.424, 14.347], [1.982, 3.9, 13.011], [6.965, 5.336, 20.571], [1.03, 3.322, 14.678], [5.466, 6.524, 14.652], [9.284, 7.309, 14.614], [9.072, 0.886, 15.273], [6.669, 7.867, 17.747], [0.916, 10.508, 12.317], [0.047, 7.31, 15.718], [3.499, 8.048, 20.31], [7.464, 10.709, 15.762], [1.869, 2.658, 18.445], [7.177, 6.449, 16.83], [9.698, 2.506, 14.64], [5.095, 2.668, 18.446], [3.624, 1.149, 16.855], [5.792, 4.292, 16.023]]}, "run_times": ["melt and quench of 2 cells with the learned potential PET-MAD, 64 runs (171 atoms): 2,274 to 5,690 s each on 4 vCPUs (AMD EPYC, Intel Xeon).", "r²SCAN relaxation, 128 runs (171 atoms): 137 to 883 s each on 16 vCPUs (AMD EPYC, Intel Xeon).", "HSE06 single point, 3 runs (171 atoms): 1,009 to 1,162 s each on 16 vCPUs (AMD EPYC)."]}